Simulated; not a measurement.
{"formula": "Mg2Au2Sb", "space_group": "P4/mbm", "property": "Mössbauer parameters", "of": {"nucleus": "121Sb"}, "method": {"name": "r²SCAN", "program": "dft", "known_error": "In our tests its isomer shifts missed 16 measured ones by 0.5 mm/s on average, and its quadrupole couplings missed 83 measured ones of various elements, three of them Sb's, by 10% in the median."}, "notes": ["The parameters are for atoms at rest. Velocities are for the γ ray of 37.13 keV.", "The isomer shift is against InSb, from the density at the nucleus by a straight line that is fitted to the measured shifts of 16 sites. In our tests that line put InSb itself at +0.47 mm/s, and not at zero. How well it ranks similar crystals hasn't been tested.", "Spin–orbit coupling is left out, which can move the gradients at and beside Au and Sb. In our tests it moved some heavy elements' by next to nothing, and Bi's in Bi₂Se₃ by over half."], "caution": "Some of these results are doubtful; see the notes after them.", "values": {"sites": {"Sb": {"isomer_shift_mm_per_s": -2.43, "quadrupole_coupling_mm_per_s": null}}}, "structure": {"cell": {"a": 7.747, "c": 3.292}, "sites": [["Mg", "4g", 0.1602, 0.6602, 0], ["Au", "4h", 0.3667, 0.8667, 0.5], ["Sb", "2b", 0, 0, 0.5]], "relaxed_in": "r²SCAN", "starting_structure": "a calculated one from the Alexandria database"}, "ground_state": {"method": "r²SCAN", "program": "dft", "energy_above_hull_meV_per_atom": 111, "magnetic_order": "none"}, "notes_on_the_results": {"notes": ["At Sb the quadrupole coupling comes out as 0.37 mm/s in size. That isn't given as a value, since a coarser mesh of k-points changes it by 0.78 mm/s."]}, "run_times": {"this_property": ["r²SCAN single point with electric field gradients, 2 runs (10 atoms): 11 s (980 k-points) and 17 s (2,106 k-points) on 16 vCPUs (AMD EPYC)."]}}